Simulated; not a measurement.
{"formula": "CuSO4", "space_group": "Pnma", "property": "the electronic and static permittivities, Born charges and optical vibrations at Γ", "method": {"name": "the dielectric response, starting from the crystal as relaxed in PBE0", "program": "our DFT code", "run_in": "PBE0", "as_run": ["Our DFT code calculated the response to a field and the vibrations at Γ by perturbation theory in PBE0, for the relaxed crystal, in its magnetic order. The force constants come from a coarser k-mesh than usual, on which soft polar vibrations come out too soft."], "by_quantity": ["birefringence: PBE0, of the electrons alone, at long wavelengths; in size", "refractive index: PBE0, of the electrons alone, at long wavelengths"], "in_general": "Perturbation theory gives the electronic permittivity and, except in most magnets, the Born charges. Where it can't take the ground state's functional, another stands in. Harmonic vibrations give the ions' part. Against measurements, r²SCAN's electronic permittivity was typically 5% off (HSE06's 2%), at worst 31% high or 66% low, and the top frequency 3%. Across 120 crystals, r²SCAN's static permittivity was typically 4% off below 20, and 21% above. Our DFT code gives the electrons' response and force constants. A repeat uses VASP. Our own scripts take slopes where runs give only forces or Berry phases, impose symmetry and sum rules, find the modes, and apply Gonze and Lee's formulas."}, "notes": ["Our DFT code calculated the response to a field and the vibrations at Γ by perturbation theory in PBE0, for the relaxed crystal, in its magnetic order. The force constants come from a coarser k-mesh than usual, on which soft polar vibrations come out too soft."], "structure": {"cell": {"a": 8.386, "b": 6.752, "c": 4.913}, "sites": [["Cu", "4a", 0, 0, 0], ["S", "4c", 0.1843, 0.25, 0.441], ["O", "4c", 0.1258, 0.25, 0.7178], ["O", "4c", 0.3655, 0.25, 0.4382], ["O", "8d", 0.1363, 0.0693, 0.2975]], "relaxed_in": "PBE0", "starting_structure": "a measured one from the Crystallography Open Database"}, "values": {"electronic_permittivity": 2.94, "static_permittivity": 7.6, "refractive_index": 1.713, "birefringence": 0.023, "lowest_optical_vibration_at_Γ_in_cm⁻¹": 59, "highest_vibration_at_Γ_without_the_longitudinal_shift_in_cm⁻¹": 1229, "highest_vibration_at_Γ_with_the_longitudinal_shift_in_cm⁻¹": 1328}, "notes_on_the_results": {"notes": ["Electronic permittivity ε∞, with the ions held: 2.96 along a, 2.96 along b and 2.89 along c, with a mean of 2.94. Well below the gap and above the vibrations, the mean gives a refractive index of 1.713, and the birefringence is 0.023.", "Born charges in e, as means over directions: Cu +2.37 (principal values +1.99, +2.45 and +2.68), S +4.08 (principal values +3.78, +3.99 and +4.47), O1 −1.56 (principal values −2.58, −1.15 and −0.94), O2 −1.73 (principal values −2.91, −1.43 and −0.86), O3 −1.58 (principal values −2.87, −0.99 and −0.89).", "Static permittivity, with the ions free and the cell held: 7.69 along a, 8.40 along b and 6.75 along c, with a mean of 7.62. Of the 4.68 that the ions add to the mean, 0.83 comes from the vibration at 61 cm⁻¹ (kinetic energy 87% Cu and 10% O), 0.62 from that at 135 cm⁻¹ (55% Cu and 37% O) and 0.47 from that at 154 cm⁻¹ (75% Cu and 22% O). The polar vibrations' mean frequency, weighted by what each adds and taken over inverse squares, is 117 cm⁻¹.", "Optical vibrations at Γ, without the longitudinal shift, run from 59 to 1229 cm⁻¹, and number 69. The lowest one's kinetic energy is 93% Cu, and the highest one's 55% O and 45% S. With the field that a long polar wave brings, the highest frequency in any direction is 1328 cm⁻¹."]}, "run_times": {"this_calculation": ["Our DFT code, PBE0 DFPT Γ-point phonons with their ground state (24 atoms, 18 k-points, spin-polarised): 74 min on 32 vCPUs (Intel Xeon).", "Our DFT code, PBE0 single point (24 atoms, 36 k-points, spin-polarised): 4.2 min on 16 vCPUs (AMD EPYC).", "Our DFT code, PBE0 DFPT permittivity and Born charges with their ground state (24 atoms, 36 k-points, spin-polarised): 23 min on 32 vCPUs (Intel Xeon).", "Together these used 53 vCPU-hours."]}}